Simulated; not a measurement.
{"formula": "TlPbUCl6", "space_group": "P-31c", "property": "effective masses", "method": {"name": "r²SCAN+U without spin–orbit coupling or phonons, as the bare bands' conductivity masses, averaged over each edge's carriers at 300 K", "program": "The DFT code and BoltzTraP2 26.3.1"}, "notes": ["A carrier's mass is the harmonic mean over directions.", "The distance to the next band is the least at one k-point, among the states within 0.1 eV of the edge.", "A density-of-states mass is that of one band with both spins which would hold as many carriers.", "The moments are held in their order, which a real crystal may have lost at 300 K. Another order, even of nearly the same energy, can halve or double a heavy mass.", "Values are capped at 50 mₑ. A heavier mass is only rough, and the interpolation's noise can make it far too light.", "These masses can depend strongly on the U, and with the same U two codes differed by a quarter in one of our tests. Real carriers in such a crystal may hop as small polarons, which are left out.", "In reality an actinide's 5f bands are much changed by spin–orbit coupling and by correlation, which are left out, so the figures for any edge that is made of them are only a rough guide.", "The remaining notes are on the crystal's structure and ground state.", "The ground state's moments on uranium are the spins alone, without the orbital moments that spin–orbit coupling brings. The real moments on uranium, and their order, may be quite different, or they may vanish.", "In our tests on UO₂, CeO₂ and CeF₃, the gap in r²SCAN+U was about 1 to 3 eV too narrow (against the measured gaps in Chen and Kaltsoyannis, J. Phys. Chem. C 126, 11426, 2022; Lukens et al., Chemical Science, 2023; and Itoh et al., Journal of Luminescence, 2009).", "With spin–orbit coupling a gap in r²SCAN+U is usually too narrow, so it needn't be nearer the real one than the gap without.", "r²SCAN+U can choose the wrong magnetic order, or give one to a crystal that really has none."], "caution": "Some of these results are doubtful; see the notes after them.", "structure": {"cell": {"a": 7.464, "c": 13.159}, "sites": [["Tl", "2b", 0, 0, 0], ["Pb", "2c", "1/3", "2/3", 0.25], ["U", "2d", "2/3", "1/3", 0.25], ["Cl", "12i", 0.0125, 0.3707, 0.6324]], "relaxed_in": "r²SCAN+U (U = 1 eV on uranium)", "starting_structure": "a calculated one from the Alexandria database"}, "values": {"electron_mass_mₑ": 2.3, "electron_masses_by_direction_mₑ": {"in the ab plane": 2.1, "along c": 3.0}, "electron_density_of_states_mass_mₑ": 2.0, "effective_density_of_conduction_states_at_300_K_per_cm3": 7.3e+19, "conduction_bottom_at": "Γ", "distance_to_the_next_conduction_band_of_its_spin_eV": 0.0, "distance_to_the_conduction_bottom_of_the_other_spin_eV": 0.04, "hole_mass_mₑ": "over 50", "hole_masses_by_direction_mₑ": {"in the ab plane": "over 50", "along c": "over 50"}, "hole_density_of_states_mass_mₑ": 12, "effective_density_of_valence_states_at_300_K_per_cm3": 1e+21, "valence_top_at": "Γ", "distance_to_the_next_valence_band_of_its_spin_eV": 0.0, "distance_to_the_valence_top_of_the_other_spin_eV": 2.33}, "ground_state": {"method": "r²SCAN+U", "program": "dft", "energy_above_hull_meV_per_atom": 54, "magnetic_order": "ferromagnetic", "kind_of_order_is_decided_in_this_method": false}, "notes_on_the_results": {"notes": ["Spin–orbit coupling, which is left out, takes much of r²SCAN+U's gap, so the real masses may be far from these, and even several times lighter.", "Holes, whose edge lies at Γ: 72 mₑ in the ab plane and 66 along c, with a harmonic mean of 70. Their density-of-states mass, that of one band with both spins which would hold as many carriers as all their valleys do, is 11.7 mₑ. At the edge's own wavevector, the next band of its spin lies 0.06 eV lower. Among the states within 0.1 eV of the edge, that vertical distance falls to zero. The other spin's edge lies about 2.33 eV lower.", "The remaining notes are on the crystal's structure and ground state.", "The magnetic order is undecided, since the lowest states are too close to rank with confidence. The spins lie 7.5 Å or more apart and hardly couple, so they would be paramagnetic at all but the lowest temperatures.", "The gap depends on the order: in r²SCAN+U and on the same k-points, another state, with opposed spins and no net moment, has a gap that is 0.05 eV wider."], "on_the_method": {"known_error": "We have no test on magnets or on bands as narrow as its holes', whose masses depend strongly on the functional and the U, and whose real carriers often hop as small polarons."}}, "run_times": {"this_property": ["r²SCAN+U single point with band energies, 5 runs (18 atoms, 75 k-points, spin-polarised): from 19 s (bands at 12 k-points) to 3.2 min (bands at 320 k-points) on 16 vCPUs, summing to 6.7 min.", "BoltzTraP2, band interpolation and Boltzmann transport (18 atoms, 23 bands, 129 irreducible k-points): 7 s on 4 vCPUs (AMD EPYC).", "Together these used 1.8 vCPU-hours."]}}